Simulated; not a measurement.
{"material": "amorphous SiO₂/largely crystalline HfO₂ with an oxide layer of 75% V and 25% Dy", "family": "dipole layers between amorphous silica and largely crystalline hafnia", "design": {"dopant": "V", "codopant": "Dy", "share": 25}, "added_cations_1e14_per_cm2": {"Dy": 1.81, "V": 5.44}, "method": "Learned potentials made this structure. NEP89 quenched the two films, and PET-MAD relaxed them, and then, with every mass set to 25 u, melted the middle of the stack at 5000 K, held it at 3200 K for 4.5 ps, cooled it to 1400 K in 9 ps and then to 100 K, and relaxed it. r²SCAN in our DFT code at 500 eV (PAW, Γ point, dipole correction) then relaxed it for up to 12 steps, towards 0.12 eV/Å. Atoms tagged 0 stayed where the potentials put them, and those tagged 2 moved as one body. The undoped stacks' and crystalline oxides' values were calculated beforehand in our DFT code, with the same PAW files. A threshold shift is the vacuum step of a blank, which is the same stack with a layer of HfO₂, less this stack's. The learned potential is poor for open 4f shells, so it melted Y in place of Dy, and only the DFT relaxation tells the two apart. There Dy is trivalent, with its 4f electrons held in the core, so their levels are left out of the gap.", "check_against_measurements": "This method missed its check: for six elements, differences between mean shifts were 0.32 V off, where 0.25 was allowed and predicting no change gives 0.44. That supports a large change's direction, and not its size. The other quantities are unchecked. Measured with Dy alone, in other stacks: about −0.25 V from a 1 nm cap, of which an unknown share reached the interface (Van Elshocht et al., Journal of Vacuum Science and Technology B 27, 209, 2009). No measured shift was compared for V.", "limits": "There is no silicon channel, gate metal or fixed charge, and the layer was put at the interface by hand. The potentials have no explicit long-range electrostatics. PET-MAD's energies favour large dipoles more than r²SCAN's do, so it probably exaggerates differences between layers. The slab's free faces can set its gap. The melt's height is fixed by an assumed volume for each oxide, which the added thickness mostly repeats.", "note": "This is one small glass. Its step scatters from glass to glass by 0.6 to 1.2 V, depending on the layer, so only the mean of many is a prediction. A state's shares are as our DFT code divides it among the atoms, and another division would give other shares.", "caution": "Some of these results are doubtful; see the notes after them.", "zero_of_the_shifts": "The blank only adds HfO₂ to HfO₂, which should shift nothing, yet its vacuum step lies 0.26 ± 0.05 V from that of the stack with no layer, for an unknown cause. So the zero of these shifts is unsure by about that much, and those from the blank were mostly more negative than the measured ones. This layer's mean shift is negative from the blank and positive from the stack with no layer, so the calculation doesn't show which way it moves a threshold.", "threshold_shift_of_all_cells_V": {"mean": -0.246, "standard_error": 0.07, "cells": 124, "mean_from_the_stack_with_no_layer": 0.017}, "r2SCAN": {"vacuum_step_hafnia_less_silica_eV": 0.548, "slab_gap_eV": 0.513, "highest_filled_state_shares": {"O": 0.96, "Si": 0.0, "Hf": 0.04, "Dy": 0.0, "V": 0.0}, "lowest_empty_state_shares": {"O": 0.26, "Si": 0.02, "Hf": 0.0, "Dy": 0.0, "V": 0.71}, "threshold_shift_V": -2.156, "largest_force_left_eV_per_angstrom": 0.117, "dopants": {"Dy": {"effective_coordination_number": 4.31, "oxygen_bond_angstrom": 2.232, "share_of_its_oxygens_on_Si": 0.22, "share_of_its_oxygens_on_Hf": 0.44}, "V": {"effective_coordination_number": 3.77, "oxygen_bond_angstrom": 1.708, "share_of_its_oxygens_on_Si": 0.35, "share_of_its_oxygens_on_Hf": 0.43}}, "Si_O_Si_bridges": 43, "oxygens_on_one_Si": 10, "O_O_bonds": 0}, "structure_from_the_learned_potentials": {"cell_angstrom": [10.5, 10.5, 30.0], "elements": "O O O Si O Si O Si O O O Si Si O Si O Si O O Si O O O Si Si O O O Si Si O Si O Si O Si O Si O Si O O Si O Si O O O O Si O O O O O O O O O O Si O Si O Si O O O O O Si O Hf Hf O Hf O O O O O O Hf O Hf Hf O Hf O Hf O O O O O Hf Hf Hf O O Hf O Hf O O O O Hf Hf O O O Hf O O O Hf O O Hf O O O Hf O O O O O O Hf O Hf O O O Hf O O Hf O O Hf O O Dy O O O O V O V O V O O O O O O O O V V O O Dy V O", "tags": "11101001101000111110100100000011100101010110010010110101001111001000111022211212212212111122111211121212112121212212112221222121211121221212122111111111111111111111111111", "positions_angstrom": [[2.452, 5.768, 9.995], [4.137, 1.923, 12.014], [2.028, 9.342, 10.083], [3.048, 6.274, 8.606], [5.738, 6.008, 10.093], [3.704, 4.766, 6.14], [3.866, 1.414, 7.651], [4.446, 0.381, 11.572], [4.474, 0.337, 9.946], [5.513, 8.206, 5.526], [6.409, 4.933, 12.337], [8.765, 9.824, 6.458], [5.03, 0.634, 8.467], [2.208, 0.648, 5.702], [2.222, 8.9, 11.643], [5.832, 10.171, 12.067], [5.657, 7.314, 9.152], [7.16, 5.59, 14.456], [8.504, 1.573, 10.001], [8.962, 6.721, 6.649], [3.553, 4.67, 12.049], [8.94, 5.704, 7.929], [10.147, 10.12, 5.614], [2.503, 5.848, 11.586], [7.987, 1.631, 8.445], [7.657, 6.452, 5.679], [0.04, 3.918, 9.086], [5.44, 9.821, 7.576], [5.764, 9.775, 5.969], [8.961, 4.293, 8.726], [3.266, 9.98, 12.228], [6.546, 8.748, 11.712], [0.97, 1.327, 9.276], [3.611, 1.467, 6.05], [2.461, 5.691, 5.537], [5.9, 6.137, 13.492], [8.666, 0.412, 7.648], [9.059, 1.938, 11.479], [1.766, 6.825, 7.784], [0.919, 10.207, 9.25], [6.324, 6.992, 7.723], [7.84, 4.469, 9.931], [3.824, 3.293, 11.177], [6.371, 1.542, 8.518], [6.106, 6.777, 6.117], [9.163, 0.853, 12.629], [8.414, 3.063, 7.796], [5.112, 5.533, 5.714], [0.732, 9.017, 12.311], [1.471, 6.856, 6.175], [6.276, 8.468, 10.114], [10.0, 9.744, 9.928], [4.819, 0.511, 5.374], [1.059, 5.465, 12.212], [8.879, 8.308, 7.054], [5.252, 3.527, 10.396], [3.632, 4.993, 7.761], [3.628, 3.132, 5.728], [2.834, 7.406, 11.939], [0.033, 2.64, 11.336], [0.353, 5.482, 13.644], [6.042, 7.531, 12.676], [1.202, 9.896, 6.12], [1.726, 8.403, 5.641], [6.39, 4.661, 10.645], [1.096, 9.805, 7.725], [4.09, 7.516, 8.804], [7.354, 10.024, 5.642], [8.013, 3.109, 12.036], [2.463, 3.112, 10.292], [0.896, 2.794, 9.967], [10.402, 6.494, 5.908], [4.109, 9.365, 24.192], [9.366, 9.36, 24.204], [5.256, 0.612, 24.626], [2.146, 0.49, 18.827], [2.265, 6.357, 18.554], [0.329, 2.36, 22.808], [9.338, 1.274, 20.279], [5.581, 5.864, 22.807], [5.252, 4.115, 24.622], [1.739, 7.626, 20.873], [4.105, 5.861, 24.192], [8.112, 2.36, 22.621], [3.576, 8.927, 20.616], [1.447, 0.612, 23.09], [0.52, 1.835, 18.414], [0.86, 7.796, 18.812], [1.512, 4.203, 20.955], [8.493, 5.757, 20.528], [0.332, 9.362, 22.809], [8.107, 5.864, 22.621], [4.064, 0.254, 19.884], [9.925, 6.83, 19.719], [6.855, 4.242, 20.973], [1.442, 7.611, 23.086], [6.688, 1.977, 16.606], [0.486, 2.518, 20.298], [6.996, 7.176, 20.886], [2.816, 0.617, 24.565], [7.72, 2.5, 20.517], [0.009, 7.606, 24.62], [2.66, 5.783, 20.452], [5.251, 7.612, 24.623], [10.376, 4.342, 16.846], [4.316, 4.878, 19.384], [8.07, 0.612, 24.583], [9.225, 0.472, 18.405], [4.106, 2.361, 24.194], [4.976, 2.743, 17.647], [2.854, 5.858, 22.603], [9.973, 9.414, 15.215], [1.443, 4.11, 23.087], [2.86, 9.373, 22.605], [9.355, 3.853, 20.336], [5.587, 9.365, 22.813], [6.15, 10.398, 19.324], [5.678, 0.119, 17.346], [2.812, 4.113, 24.561], [9.364, 2.358, 24.204], [0.327, 5.859, 22.804], [2.773, 2.592, 19.152], [8.066, 7.612, 24.578], [6.697, 4.112, 23.103], [0.008, 4.109, 24.622], [2.573, 8.987, 18.91], [2.859, 2.36, 22.604], [5.406, 6.487, 17.254], [2.812, 7.614, 24.555], [1.467, 0.774, 20.793], [5.701, 6.66, 19.476], [7.914, 9.616, 18.862], [9.361, 5.858, 24.203], [4.242, 7.006, 20.837], [8.066, 4.111, 24.577], [8.116, 9.37, 22.622], [7.213, 5.794, 16.748], [0.013, 0.609, 24.625], [0.307, 9.741, 18.356], [6.701, 0.613, 23.107], [5.281, 8.589, 19.317], [5.586, 2.362, 22.814], [6.696, 7.613, 23.104], [8.737, 7.163, 16.347], [7.252, 1.773, 18.64], [3.49, 6.783, 16.195], [4.599, 6.11, 14.399], [5.198, 1.177, 15.205], [1.007, 7.546, 16.582], [9.861, 7.213, 10.776], [7.888, 4.007, 13.528], [7.132, 3.895, 16.676], [10.124, 7.8, 15.594], [2.982, 0.644, 16.922], [3.742, 3.613, 18.275], [4.063, 8.895, 15.721], [10.311, 6.952, 14.042], [2.776, 4.207, 16.883], [1.454, 5.05, 14.757], [7.476, 5.804, 18.724], [0.814, 2.355, 15.302], [9.569, 4.466, 13.681], [8.505, 1.031, 16.507], [1.167, 3.828, 16.066], [9.757, 8.691, 11.318], [7.718, 2.704, 14.525], [6.653, 0.814, 21.019], [9.678, 1.034, 14.694], [4.382, 0.015, 16.185], [8.132, 8.876, 11.988]]}, "structure_after_r2SCAN": {"cell_angstrom": [10.5, 10.5, 30.0], "elements": "O O O Si O Si O Si O O O Si Si O Si O Si O O Si O O O Si Si O O O Si Si O Si O Si O Si O Si O Si O O Si O Si O O O O Si O O O O O O O O O O Si O Si O Si O O O O O Si O Hf Hf O Hf O O O O O O Hf O Hf Hf O Hf O Hf O O O O O Hf Hf Hf O O Hf O Hf O O O O Hf Hf O O O Hf O O O Hf O O Hf O O O Hf O O O O O O Hf O Hf O O O Hf O O Hf O O Hf O O Dy O O O O V O V O V O O O O O O O O V V O O Dy V O", "tags": "11101001101000111110100100000011100101010110010010110101001111001000111022211212212212111122111211121212112121212212112221222121211121221212122111111111111111111111111111", "positions_angstrom": [[2.462, 5.757, 9.984], [4.148, 1.928, 12.016], [2.05, 9.355, 10.066], [3.048, 6.274, 8.606], [5.72, 5.988, 10.074], [3.704, 4.766, 6.14], [3.866, 1.414, 7.651], [4.45, 0.386, 11.576], [4.478, 0.341, 9.945], [5.513, 8.206, 5.526], [6.44, 4.921, 12.308], [8.765, 9.824, 6.458], [5.03, 0.634, 8.467], [2.208, 0.648, 5.702], [2.235, 8.906, 11.624], [5.819, 10.152, 12.066], [5.655, 7.304, 9.155], [7.243, 5.567, 14.398], [8.524, 1.577, 9.984], [8.962, 6.721, 6.649], [3.588, 4.677, 12.029], [8.94, 5.704, 7.929], [10.147, 10.12, 5.614], [2.539, 5.855, 11.573], [7.987, 1.631, 8.445], [7.657, 6.452, 5.679], [0.04, 3.918, 9.086], [5.44, 9.821, 7.576], [5.764, 9.775, 5.969], [8.961, 4.293, 8.726], [3.252, 10.003, 12.222], [6.547, 8.738, 11.711], [0.994, 1.337, 9.253], [3.611, 1.467, 6.05], [2.461, 5.691, 5.537], [5.947, 6.109, 13.48], [8.666, 0.412, 7.648], [9.08, 1.936, 11.466], [1.766, 6.825, 7.784], [0.935, 10.219, 9.248], [6.324, 6.992, 7.723], [7.834, 4.488, 9.906], [3.84, 3.292, 11.17], [6.371, 1.542, 8.518], [6.106, 6.777, 6.117], [9.197, 0.83, 12.588], [8.414, 3.063, 7.796], [5.112, 5.533, 5.714], [0.746, 9.016, 12.282], [1.471, 6.856, 6.175], [6.278, 8.456, 10.113], [10.022, 9.754, 9.925], [4.819, 0.511, 5.374], [1.092, 5.469, 12.167], [8.879, 8.308, 7.054], [5.263, 3.511, 10.378], [3.632, 4.993, 7.761], [3.628, 3.132, 5.728], [2.869, 7.421, 11.896], [0.063, 2.623, 11.325], [0.43, 5.47, 13.626], [6.081, 7.508, 12.663], [1.202, 9.896, 6.12], [1.726, 8.403, 5.641], [6.393, 4.65, 10.634], [1.096, 9.805, 7.725], [4.09, 7.516, 8.804], [7.354, 10.024, 5.642], [8.051, 3.125, 11.977], [2.48, 3.112, 10.285], [0.912, 2.799, 9.959], [10.402, 6.494, 5.908], [4.266, 9.246, 24.092], [9.523, 9.241, 24.104], [5.413, 0.493, 24.526], [2.306, 0.387, 18.716], [2.446, 6.297, 18.44], [0.487, 2.241, 22.707], [9.507, 1.164, 20.168], [5.738, 5.745, 22.707], [5.409, 3.996, 24.521], [1.886, 7.532, 20.768], [4.262, 5.742, 24.091], [8.269, 2.241, 22.521], [3.75, 8.857, 20.535], [1.604, 0.493, 22.989], [0.687, 1.747, 18.31], [1.017, 7.715, 18.755], [1.678, 4.102, 20.842], [8.684, 5.626, 20.461], [0.49, 9.243, 22.708], [8.264, 5.745, 22.52], [4.23, 0.165, 19.761], [10.108, 6.688, 19.624], [7.014, 4.138, 20.854], [1.599, 7.492, 22.985], [6.836, 1.927, 16.534], [0.659, 2.411, 20.211], [7.184, 7.072, 20.81], [2.973, 0.498, 24.464], [7.886, 2.39, 20.436], [0.166, 7.487, 24.519], [2.806, 5.696, 20.374], [5.409, 7.493, 24.522], [10.575, 4.307, 16.842], [4.445, 4.762, 19.327], [8.227, 0.493, 24.482], [9.385, 0.395, 18.303], [4.264, 2.242, 24.094], [5.146, 2.662, 17.587], [3.012, 5.74, 22.502], [10.122, 9.395, 15.179], [1.6, 3.991, 22.986], [3.018, 9.254, 22.504], [9.525, 3.737, 20.257], [5.744, 9.246, 22.712], [6.324, 10.298, 19.222], [5.834, 0.036, 17.239], [2.969, 3.994, 24.46], [9.521, 2.239, 24.103], [0.484, 5.74, 22.703], [2.92, 2.486, 19.052], [8.224, 7.494, 24.477], [6.854, 3.994, 23.003], [0.166, 3.99, 24.521], [2.744, 8.894, 18.816], [3.016, 2.241, 22.503], [5.55, 6.421, 17.241], [2.97, 7.495, 24.454], [1.638, 0.65, 20.667], [5.867, 6.556, 19.464], [8.075, 9.527, 18.698], [9.518, 5.739, 24.102], [4.382, 6.921, 20.758], [8.223, 3.992, 24.477], [8.273, 9.251, 22.521], [7.345, 5.742, 16.738], [0.17, 0.49, 24.524], [0.46, 9.644, 18.254], [6.858, 0.494, 23.006], [5.472, 8.492, 19.277], [5.743, 2.243, 22.713], [6.854, 7.494, 23.004], [8.834, 7.145, 16.287], [7.421, 1.681, 18.542], [3.626, 6.762, 16.26], [4.66, 6.06, 14.389], [5.385, 1.122, 15.098], [1.107, 7.481, 16.512], [9.849, 7.236, 10.758], [7.968, 4.021, 13.484], [7.268, 3.847, 16.594], [10.228, 7.774, 15.554], [3.156, 0.584, 16.802], [3.898, 3.52, 18.207], [4.228, 8.827, 15.65], [10.378, 6.942, 13.989], [2.952, 4.14, 16.807], [1.548, 5.03, 14.703], [7.656, 5.704, 18.664], [0.962, 2.344, 15.223], [9.647, 4.45, 13.638], [8.657, 1.003, 16.39], [1.338, 3.792, 16.019], [9.754, 8.708, 11.315], [7.81, 2.727, 14.458], [6.825, 0.693, 20.91], [9.859, 0.984, 14.636], [4.555, -0.042, 16.076], [8.132, 8.907, 11.969]]}, "notes_on_the_results": {"known_limit": "Where our DFT code holds a lanthanide's 4f shell in the core, it uses pslibrary's PAW files with an added f projector. That projector was set by agreement with VASP, so a repeat in VASP isn't wholly independent. "}, "run_times": ["melt and quench of 2 cells with the learned potential PET-MAD, 64 runs (170 atoms): 2,067 to 5,485 s each on 4 vCPUs (AMD EPYC, Intel Xeon).", "r²SCAN relaxation in our DFT code, 127 runs (170 atoms): 118 to 1,572 s each on 16 vCPUs (AMD EPYC, Intel Xeon).", "HSE06 single point in our DFT code, 4 runs (170 atoms): 917 to 1,765 s each on 16 vCPUs (AMD EPYC, Intel Xeon)."]}